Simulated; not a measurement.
{"formula": "SrGeF6", "space_group": "Fm-3m", "property": "refractive index and optical absorption", "method": {"name": "r²SCAN by independent particles, moved to HSE06's gap, without excitons, local fields, phonons or spin–orbit coupling", "program": "dft", "known_error": "In our tests on 54 crystals with direct gaps over 1.2 eV, it missed the refractive index measured below the gap by 3% on average, while Abbe numbers were about a quarter too high, and absorption near the edge was often only half the measured."}, "notes": ["The onsets rest on HSE06's gap, which is too narrow in such halides, and leave out excitons, which lower a real edge and so take back part of that error. In our tests on five, that gap lay from 1.5 eV under the measured edge of absorption to 0.3 above it.", "The remaining notes are on the crystal's structure and ground state.", "The gap of a halide in r²SCAN is typically 25 to 35% too narrow, by our tests."], "values": {"refractive_index_at_long_wavelengths": 1.33, "electronic_permittivity": 1.78, "refractive_index_at_589_nm": 1.34, "abbe_number": 110, "onset_of_direct_absorption_at_1_per_μm_eV": 9.42, "onset_above_band_gap_eV": 0.72, "onset_of_direct_absorption_at_10_per_μm_eV": 9.76, "direct_absorption_at_589_nm_per_μm": 0, "efficiency_of_an_ideal_solar_cell_0.5_μm_thick_by_direct_absorption_percent": 0.0}, "structure": {"cell": {"a": 8.411}, "sites": [["Sr", "4a", 0, 0, 0], ["Ge", "4b", 0.5, 0.5, 0.5], ["F", "24e", 0.2861, 0, 0]], "relaxed_in": "r²SCAN", "starting_structure": "a calculated one from the Open Quantum Materials Database"}, "ground_state": {"method": "r²SCAN", "program": "dft", "energy_above_hull_meV_per_atom": 33, "magnetic_order": "none"}, "notes_on_the_results": {"notes": ["Every transition is moved up by 1.40 eV, which makes the least direct gap 8.69 eV, as in HSE06. That is also its band gap.", "The transition across r²SCAN's least direct gap, at Γ, is forbidden or nearly so: its Kane energy 2|p|²/m is under 0.01 eV. The first transition at that point whose mean Kane energy is 1 eV or more lies 0.73 eV higher.", "Direct absorption that is under 1 per μm, but can still matter in a thick piece, begins at the least direct gap of 8.69 eV.", "Up to 16 eV, the mean ε₂, smoothed, has 5 peaks, of which the lowest in energy and the most prominent are 1.7 at 10.7 eV, 2.3 at 13.3 eV, 1.2 at 14.2 eV and 2.1 at 15.2 eV.", "The remaining notes are on the crystal's structure and ground state.", "The crystal lies 33 meV per atom above another structure of this formula, one built by analogy with a form of BaGeF₆, in space group R-3m."]}, "run_times": {"this_property": ["HSE06 single point (8 atoms, 4×4×4 k-mesh): 7 s on 16 vCPUs (AMD EPYC).", "r²SCAN single point with independent-particle optics, 2 runs (8 atoms, 5×5×5 k-mesh): 6 s (1 k-point for the optics, 27 empty bands) and 19 s (40 empty bands) on 4 vCPUs (AMD EPYC).", "Together these used 3.5 vCPU-minutes."]}}